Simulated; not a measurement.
{"series": "Loss of OH from Sn(OH)ₙMe₄₋ₙ as a radical, in the gas", "what_changes": "the number of OH ligands, n", "about": "These values are gathered from the members' own records, and the series may have further members that aren't given here. A pair of members is compared in the methods that have both. The methods disagree on it if two put it in opposite orders, each by more than any stated margin, and it's otherwise too close to tell if one is within that margin. Signs are counted likewise. A percentage is null where the mean size is within the margin. Agreement between methods doesn't show that they're right.", "quantities": [{"quantity": "the reaction's enthalpy at 298 K, in kJ/mol", "methods_and_checks": ["Single points, in Gaussian bases, on PBE0-D3(BJ) structures, with shared vibrational and spin–orbit terms. CCSD(T) is in a triple-zeta basis, with MP2's correction to quadruple zeta. A member may never have been made. The check that follows covers only the members that are marked as within it. On 36 measured main-group bond enthalpies (nearly all to H, halogens or alkyls, and none of them to Ga or In), ωB97M-V is off by a mean of 10 kJ/mol (3.1%), and passes the marks that were set beforehand."], "members": [{"member": "SnMe3(OH)", "ωB97M-V": 398.6, "PBE0-D3(BJ)": 385.3, "r²SCAN-D4": 385.0, "ωB97M(2)": 405.3, "CCSD(T)": 402.1}, {"member": "SnMe2(OH)2", "ωB97M-V": 396.4, "PBE0-D3(BJ)": 382.7, "r²SCAN-D4": 380.8, "ωB97M(2)": 403.9, "CCSD(T)": 401.5}, {"member": "SnMe(OH)3", "ωB97M-V": 384.4, "PBE0-D3(BJ)": 370.7, "r²SCAN-D4": 367.1, "ωB97M(2)": 392.0, "CCSD(T)": 390.9}, {"member": "Sn(OH)4", "ωB97M-V": 368.4, "PBE0-D3(BJ)": 354.4, "r²SCAN-D4": 350.7, "ωB97M(2)": 377.0, "CCSD(T)": 377.7}], "agreement": {"margin": 4.0, "all methods": {"on_each_member's_sign": {"agree": 4, "disagree": 0}, "on_each_pair's_order": {"agree": 5, "disagree": 0, "too_close_to_tell": 1}}, "PBE0-D3(BJ) against ωB97M-V": {"on_each_member's_sign": {"agree": 4, "disagree": 0}, "on_each_pair's_order": {"agree": 5, "disagree": 0, "too_close_to_tell": 1}, "mean_difference": -13.7, "mean_absolute_difference_as_percent_of_the_mean_size": 3.5, "mean_absolute_difference_in_changes_between_members_as_percent_of_their_mean_size": 2.0}, "r²SCAN-D4 against ωB97M-V": {"on_each_member's_sign": {"agree": 4, "disagree": 0}, "on_each_pair's_order": {"agree": 5, "disagree": 0, "too_close_to_tell": 1}, "mean_difference": -16.0, "mean_absolute_difference_as_percent_of_the_mean_size": 4.1, "mean_absolute_difference_in_changes_between_members_as_percent_of_their_mean_size": 13.6}, "ωB97M(2) against ωB97M-V": {"on_each_member's_sign": {"agree": 4, "disagree": 0}, "on_each_pair's_order": {"agree": 5, "disagree": 0, "too_close_to_tell": 1}, "mean_difference": 7.6, "mean_absolute_difference_as_percent_of_the_mean_size": 2.0, "mean_absolute_difference_in_changes_between_members_as_percent_of_their_mean_size": 5.7}, "CCSD(T) against ωB97M-V": {"on_each_member's_sign": {"agree": 4, "disagree": 0}, "on_each_pair's_order": {"agree": 5, "disagree": 0, "too_close_to_tell": 1}, "mean_difference": 6.1, "mean_absolute_difference_as_percent_of_the_mean_size": 1.6, "mean_absolute_difference_in_changes_between_members_as_percent_of_their_mean_size": 18.3}}}, {"quantity": "the length of the bond that breaks, in Å", "methods_and_checks": ["Relaxed in PBE0-D3(BJ), in the DFT code. On 33 measured gas-phase bond lengths, PBE0-D3(BJ) is off by a mean of 0.009 Å (0.5%), and passes the marks that were set beforehand."], "members": [{"member": "SnMe3(OH)", "PBE0-D3(BJ)": 1.987}, {"member": "SnMe2(OH)2", "PBE0-D3(BJ)": 1.976}, {"member": "SnMe(OH)3", "PBE0-D3(BJ)": 1.962}, {"member": "Sn(OH)4", "PBE0-D3(BJ)": 1.945}]}]}